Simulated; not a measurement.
{"formula": "Sc2ZrP", "space_group": "Cmcm", "property": "relaxed structure and formation energy", "method": {"name": "r²SCAN", "program": "dft", "known_error": "On compounds other than oxides and halides in our tests, it missed measured formation enthalpies by 0.06 eV per atom and volumes by 1.6% on average. Its competing phases and elements may have used any of our builds. Put on one zero, their energies agreed within 0.13 meV per atom in nine of ten, but about one magnetic run in fifty ended in another state."}, "notes": ["A learned potential took the relaxation's first steps, and DFT finished it. No distortion of lower symmetry was looked for, except any that an order of spins or orbitals brings, so the crystal may be unstable against one.", "The hull is built from a list of measured and predicted phases of these elements, in the same method. Most of those were relaxed by a learned potential and then loosely by DFT, which in a few left the potential's cell as it was.", "In our tests the cohesive energies of 22 transition metals missed by 0.4 eV per atom on average, and a compound carries its elements' errors in proportion.", "The states at the Fermi level are averaged over about 0.1 eV.", "The formation energy is relative to hcp Sc (ferromagnetic in r²SCAN, unlike the real metal; the moments lower that metal by about 40 meV per Sc atom), ω-Zr (lower in r²SCAN than its usual form) and black P (measured enthalpies usually start from red P or else from white P, which lies higher).", "Our list of phases has no other structure of this formula, so none was compared."], "caution": "Some of these results are doubtful; see the notes after them.", "values": {"formation_energy_eV_per_atom": -0.893, "energy_above_hull_meV_per_atom": 17, "cohesive_energy_eV_per_atom": 5.18, "band_gap_eV": 0.0, "states_at_fermi_level_per_eV_per_atom": 0.55, "unenhanced_sommerfeld_coefficient_mJ_per_K2_per_mol_of_atoms": 1.29, "density_g_per_cm3": 4.39, "volume_Å3_per_atom": 20.04, "magnetic_order": "antiferromagnetic", "kind_of_order_is_decided_in_this_method": true, "net_moment_μB_per_formula_unit": 0.0, "dimensions_of_bonding": 3, "is_polar": false, "nearest_neighbours_Å": {"Sc–P": 2.7, "Zr–P": 2.74}, "neighbours": {"Sc": "3 P (2 at 2.70 and 1 at 2.77 Å), 6 Sc at 3.05 to 3.64 Å and 5 Zr (2 at 3.18, 2 at 3.29 and 1 at 3.54 Å)", "Zr": "3 P (2 at 2.74 and 1 at 3.24 Å, the nearest two 83° apart), 10 Sc (4 at 3.18, 4 at 3.29 and 2 at 3.54 Å) and 2 Zr at 3.64 Å", "P": "6 Sc (4 at 2.70 and 2 at 2.77 Å) and 3 Zr (2 at 2.74 and 1 at 3.24 Å)"}, "lowest_mixture_of_other_formulas": [{"formula": "Sc3P", "space_group": "Pnma", "share_of_atoms": 0.667, "formation_energy_eV_per_atom": -0.893, "structure_is_from": "the Materials Project"}, {"formula": "Zr3P", "space_group": "P4_2/n", "share_of_atoms": 0.333, "formation_energy_eV_per_atom": -0.944, "structure_is_from": "the Materials Project"}], "energy_above_that_mixture_meV_per_atom": 17}, "structure": {"cell": {"a": 3.643, "b": 10.575, "c": 8.324}, "sites": [["Sc", "8f", 0, 0.1408, 0.048], ["Zr", "4c", 0, 0.4356, 0.25], ["P", "4c", 0, 0.7416, 0.25]], "relaxed_in": "r²SCAN", "before_relaxation": {"source": "a calculated one from the Alexandria database", "space_group": "Cmcm", "cell": {"a": 3.618, "b": 10.622, "c": 8.327}, "sites": [["Sc", "8f", 0, 0.1396, 0.0488], ["Zr", "4c", 0, 0.4351, 0.25], ["P", "4c", 0, 0.7434, 0.25]]}}, "notes_on_the_results": {"notes": ["Through its 3 P, Sc shares edges with 3 Sc and 1 Zr, and corners with 9 Sc (Sc–P–Sc 85 to 137°) and 7 Zr. Through its 3 P, Zr shares edges with 2 Sc, and corners with 14 Sc and 6 Zr (Zr–P–Zr 83 to 138°).", "Only some starts reach its moments, and DFT often gives such a metal moments that the real one lacks, so this one's may not be real."]}, "run_times": {"relaxation_and_ground_state": ["The learned potential PET-MAD, first guess at the structure, which DFT may not use (8 atoms): 13 s on 4 vCPUs (AMD EPYC).", "r²SCAN single point, 9 runs (8 atoms): from 7 s (240 k-points, light settings) to 26 s (240 k-points, spin-polarised, light settings) on 4 vCPUs (AMD EPYC), summing to 2.4 min.", "r²SCAN single point, 4 runs (spin-polarised): from 9 s (8 atoms, 240 k-points, light settings) to 37 s (16 atoms, 288 k-points) on 16 vCPUs (AMD EPYC), summing to 84 s.", "r²SCAN relaxation, 2 runs: 11 s (8 atoms, 240 k-points, 6 steps) and 33 s (16 atoms, 120 k-points, spin-polarised, 5 steps) on 16 vCPUs (AMD EPYC).", "r²SCAN single point with band energies (16 atoms, 288 k-points, bands at 206 k-points, spin-polarised): 1.8 min on 16 vCPUs (AMD EPYC).", "Together these used 73 vCPU-minutes."]}}